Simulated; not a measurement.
{"material": "K(110) on WSi₂(001) (molybdenum disilicide structure)", "family": "metal films on silicides and a germanide", "design": {"metal": "K(110)", "substrate": "WSi2(001)"}, "interface": "K(110) on WSi₂(001) (molybdenum disilicide structure)", "metal_structure": "bcc", "model": "A clean film on a clean face, at 0 K. It is strained to a common cell with at least six of its atoms to a layer, and never to a smaller one or a multiple of that, even where the two lattices match, so it usually meets the face at many different sites. The work of adhesion is the work to part them, or twice the metal's surface energy if that is less. The contact angle follows from it by the Young–Dupré equation.", "method": "r²SCAN+rVV10 with PAW at 450 eV, in the DFT code. The learned potential PET-MAD searched for the face's reconstruction and the film's placing, and DFT relaxed the lowest that it found, with the ceramic's lower half held and the film's outer layers rigid. There is no dipole correction. Each material's crystal and surface energy, and an insulator's band edges, were calculated once beforehand, and aren't among this design's timed runs.", "check_against_measurements": {"summary": "No measurement of wetting was found for these crystals, so the values are unchecked. On insulating oxides and halides, the same method's changes were 0.73 J/m² off, against 0.84 for predicting none.", "properties": {}}, "caution": "Some of these results are doubtful; see the notes after them.", "work_of_adhesion_J_per_m2": 0.26, "work_to_part_J_per_m2": 1.08, "work_to_part_before_sides_relax_J_per_m2": 1.19, "work_to_part_by_PET_MAD_J_per_m2": 0.67, "given_back_as_sides_relax_J_per_m2": {"film": 0.07, "ceramic": 0.04}, "contact_angle_degrees": 0, "metal_surface_energy_J_per_m2": 0.13, "ceramic_surface_energy_mean_of_both_faces_J_per_m2": 2.97, "first_layer_above_highest_ceramic_atom_angstrom": 2.53, "first_layer_to_nearest_ceramic_atom": {"K–Si": {"least_angstrom": 3.12, "mean_angstrom": 3.2, "film_atoms": 6, "film_atoms_near_the_least": 6, "near_means_within_angstrom": 0.35}, "K–W": {"least_angstrom": 3.92, "mean_angstrom": 3.96, "film_atoms": 6, "film_atoms_near_the_least": 6, "near_means_within_angstrom": 0.35}}, "in_the_top_angstrom_of_a_cell_of_the_bare_face": "1 Si", "area_angstrom2": 123.3, "film_principal_strains": [0.0472, -0.0127], "angle_as_laid_between_film_shortest_in_plane_bond_and_face_shortest_repeat_degrees": 0.0, "k_mesh": [3, 2, 1], "crystals": ["WSi₂ is indexed in I4/mmm, with a = 3.205 Å, c = 7.796 Å, as DFT relaxed it. It started from the Crystallography Open Database's entry 1532195, which PET-MAD relaxed first."], "structure_relaxed_by_PET_MAD": {"cell_angstrom": [[9.616, 0.0, 0.0], [0.0, 12.822, 0.0], [0.0, 0.0, 35.379]], "elements": ["Si", "Si", "Si", "Si", "Si", "Si", "Si", "Si", "Si", "Si", "Si", "Si", "W", "W", "W", "W", "W", "W", "W", "W", "W", "W", "W", "W", "Si", "Si", "Si", "Si", "Si", "Si", "Si", "Si", "Si", "Si", "Si", "Si", "Si", "Si", "Si", "Si", "Si", "Si", "Si", "Si", "Si", "Si", "Si", "Si", "W", "W", "W", "W", "W", "W", "W", "W", "W", "W", "W", "W", "Si", "Si", "Si", "Si", "Si", "Si", "Si", "Si", "Si", "Si", "Si", "Si", "Si", "Si", "Si", "Si", "Si", "Si", "Si", "Si", "Si", "Si", "Si", "Si", "W", "W", "W", "W", "W", "W", "W", "W", "W", "W", "W", "W", "Si", "Si", "Si", "Si", "Si", "Si", "Si", "Si", "Si", "Si", "Si", "Si", "K", "K", "K", "K", "K", "K", "K", "K", "K", "K", "K", "K", "K", "K", "K", "K", "K", "K", "K", "K", "K", "K", "K", "K"], "positions_angstrom": [[1.602, 1.603, 5.5], [1.602, 4.808, 5.5], [1.602, 8.013, 5.5], [1.602, 11.219, 5.5], [4.808, 1.603, 5.5], [4.808, 4.808, 5.5], [4.808, 8.013, 5.5], [4.808, 11.219, 5.5], [8.013, 1.603, 5.5], [8.013, 4.808, 5.5], [8.013, 8.013, 5.5], [8.013, 11.219, 5.5], [9.616, 0.0, 6.761], [9.616, 3.206, 6.761], [9.616, 6.411, 6.761], [9.616, 9.616, 6.761], [3.205, 0.0, 6.761], [3.205, 3.206, 6.761], [3.205, 6.411, 6.761], [3.205, 9.616, 6.761], [6.411, 0.0, 6.761], [6.411, 3.206, 6.761], [6.411, 6.411, 6.761], [6.411, 9.616, 6.761], [1.603, 1.603, 8.028], [1.603, 4.808, 8.028], [1.603, 8.014, 8.028], [1.603, 11.219, 8.028], [4.808, 1.603, 8.028], [4.808, 4.808, 8.028], [4.808, 8.014, 8.028], [4.808, 11.219, 8.028], [8.014, 1.603, 8.028], [8.014, 4.808, 8.028], [8.014, 8.014, 8.028], [8.014, 11.219, 8.028], [0.0, 0.0, 9.328], [0.0, 3.206, 9.328], [0.0, 6.411, 9.328], [0.0, 9.616, 9.328], [3.205, 0.0, 9.328], [3.205, 3.206, 9.328], [3.205, 6.411, 9.328], [3.205, 9.616, 9.328], [6.411, 0.0, 9.328], [6.411, 3.206, 9.328], [6.411, 6.411, 9.328], [6.411, 9.616, 9.328], [1.603, 1.603, 10.631], [1.603, 4.808, 10.631], [1.603, 8.014, 10.631], [1.603, 11.219, 10.631], [4.808, 1.603, 10.631], [4.808, 4.808, 10.631], [4.808, 8.014, 10.631], [4.808, 11.219, 10.631], [8.014, 1.603, 10.631], [8.014, 4.808, 10.631], [8.014, 8.014, 10.631], [8.014, 11.219, 10.631], [9.616, 0.005, 11.916], [9.615, 3.217, 11.93], [9.62, 6.407, 11.937], [9.617, 9.605, 11.931], [3.21, -0.004, 11.916], [3.208, 3.218, 11.931], [3.206, 6.415, 11.937], [3.211, 9.605, 11.93], [6.413, 0.0, 11.928], [6.417, 3.211, 11.925], [6.412, 6.411, 11.938], [6.409, 9.612, 11.925], [1.613, 1.616, 13.227], [1.609, 4.811, 13.292], [1.6, 8.008, 13.29], [1.597, 11.203, 13.224], [4.807, 1.599, 13.237], [4.811, 4.808, 13.272], [4.813, 8.015, 13.286], [4.813, 11.213, 13.263], [8.014, 1.605, 13.264], [8.013, 4.804, 13.286], [8.015, 8.01, 13.27], [8.02, 11.221, 13.239], [9.624, 12.835, 14.47], [9.627, 3.199, 14.508], [9.609, 6.407, 14.512], [9.615, 9.618, 14.522], [3.202, 12.808, 14.469], [3.21, 3.203, 14.524], [3.214, 6.414, 14.511], [3.196, 9.622, 14.506], [6.413, 12.821, 14.515], [6.406, 3.186, 14.488], [6.412, 6.41, 14.529], [6.418, 9.635, 14.487], [1.646, 1.561, 15.733], [1.594, 4.853, 15.898], [1.627, 7.974, 15.895], [1.571, 11.259, 15.725], [4.775, 1.55, 15.752], [4.847, 4.799, 15.83], [4.83, 8.085, 15.879], [4.804, 11.218, 15.85], [8.032, 1.601, 15.856], [8.007, 4.742, 15.879], [7.983, 8.03, 15.827], [8.062, 11.276, 15.756], [10.126, 2.68, 18.365], [15.719, 2.87, 18.28], [13.216, 6.289, 18.348], [12.319, 10.157, 18.368], [9.246, 6.539, 18.335], [16.356, 9.998, 18.291], [8.105, 0.596, 22.287], [12.978, 0.654, 22.135], [11.337, 4.884, 22.459], [9.736, 9.186, 22.367], [16.205, 4.955, 22.318], [14.5, 9.114, 22.432], [9.829, 2.689, 26.13], [14.637, 2.689, 26.13], [13.034, 6.963, 26.13], [11.431, 11.237, 26.13], [8.226, 6.963, 26.13], [16.24, 11.237, 26.13], [8.226, 0.552, 29.879], [13.034, 0.552, 29.879], [11.431, 4.826, 29.879], [9.829, 9.1, 29.879], [16.24, 4.826, 29.879], [14.637, 9.1, 29.879]]}, "structure_relaxed_by_DFT": {"cell_angstrom": [[9.616, 0.0, 0.0], [0.0, 12.822, 0.0], [0.0, 0.0, 35.379]], "elements": ["Si", "Si", "Si", "Si", "Si", "Si", "Si", "Si", "Si", "Si", "Si", "Si", "W", "W", "W", "W", "W", "W", "W", "W", "W", "W", "W", "W", "Si", "Si", "Si", "Si", "Si", "Si", "Si", "Si", "Si", "Si", "Si", "Si", "Si", "Si", "Si", "Si", "Si", "Si", "Si", "Si", "Si", "Si", "Si", "Si", "W", "W", "W", "W", "W", "W", "W", "W", "W", "W", "W", "W", "Si", "Si", "Si", "Si", "Si", "Si", "Si", "Si", "Si", "Si", "Si", "Si", "Si", "Si", "Si", "Si", "Si", "Si", "Si", "Si", "Si", "Si", "Si", "Si", "W", "W", "W", "W", "W", "W", "W", "W", "W", "W", "W", "W", "Si", "Si", "Si", "Si", "Si", "Si", "Si", "Si", "Si", "Si", "Si", "Si", "K", "K", "K", "K", "K", "K", "K", "K", "K", "K", "K", "K", "K", "K", "K", "K", "K", "K", "K", "K", "K", "K", "K", "K"], "positions_angstrom": [[1.602, 1.603, 5.5], [1.602, 4.808, 5.5], [1.602, 8.013, 5.5], [1.602, 11.219, 5.5], [4.808, 1.603, 5.5], [4.808, 4.808, 5.5], [4.808, 8.013, 5.5], [4.808, 11.219, 5.5], [8.013, 1.603, 5.5], [8.013, 4.808, 5.5], [8.013, 8.013, 5.5], [8.013, 11.219, 5.5], [9.616, 0.0, 6.761], [9.616, 3.206, 6.761], [9.616, 6.411, 6.761], [9.616, 9.616, 6.761], [3.205, 0.0, 6.761], [3.205, 3.206, 6.761], [3.205, 6.411, 6.761], [3.205, 9.616, 6.761], [6.411, 0.0, 6.761], [6.411, 3.206, 6.761], [6.411, 6.411, 6.761], [6.411, 9.616, 6.761], [1.603, 1.603, 8.028], [1.603, 4.808, 8.028], [1.603, 8.014, 8.028], [1.603, 11.219, 8.028], [4.808, 1.603, 8.028], [4.808, 4.808, 8.028], [4.808, 8.014, 8.028], [4.808, 11.219, 8.028], [8.014, 1.603, 8.028], [8.014, 4.808, 8.028], [8.014, 8.014, 8.028], [8.014, 11.219, 8.028], [0.0, 0.0, 9.328], [0.0, 3.206, 9.328], [0.0, 6.411, 9.328], [0.0, 9.616, 9.328], [3.205, 0.0, 9.328], [3.205, 3.206, 9.328], [3.205, 6.411, 9.328], [3.205, 9.616, 9.328], [6.411, 0.0, 9.328], [6.411, 3.206, 9.328], [6.411, 6.411, 9.328], [6.411, 9.616, 9.328], [1.603, 1.603, 10.631], [1.603, 4.808, 10.631], [1.603, 8.014, 10.631], [1.603, 11.219, 10.631], [4.808, 1.603, 10.631], [4.808, 4.808, 10.631], [4.808, 8.014, 10.631], [4.808, 11.219, 10.631], [8.014, 1.603, 10.631], [8.014, 4.808, 10.631], [8.014, 8.014, 10.631], [8.014, 11.219, 10.631], [9.614, 0.006, 11.926], [9.614, 3.213, 11.933], [9.617, 6.407, 11.937], [9.615, 9.609, 11.932], [3.207, -0.004, 11.926], [3.206, 3.214, 11.933], [3.203, 6.414, 11.936], [3.207, 9.608, 11.932], [6.411, 0.0, 11.933], [6.413, 3.208, 11.931], [6.41, 6.411, 11.938], [6.408, 9.613, 11.929], [1.613, 1.61, 13.222], [1.607, 4.823, 13.261], [1.596, 7.999, 13.26], [1.593, 11.212, 13.219], [4.8, 1.6, 13.235], [4.813, 4.813, 13.243], [4.816, 8.017, 13.258], [4.808, 11.21, 13.241], [8.011, 1.612, 13.245], [8.006, 4.805, 13.259], [8.008, 8.008, 13.243], [8.022, 11.223, 13.233], [9.616, 12.845, 14.478], [9.627, 3.21, 14.496], [9.603, 6.406, 14.5], [9.612, 9.606, 14.502], [3.206, 12.8, 14.478], [3.208, 3.218, 14.504], [3.216, 6.418, 14.498], [3.192, 9.611, 14.495], [6.409, 12.82, 14.506], [6.403, 3.193, 14.486], [6.41, 6.411, 14.518], [6.417, 9.63, 14.481], [1.642, 1.588, 15.722], [1.594, 4.882, 15.882], [1.608, 7.942, 15.879], [1.562, 11.236, 15.714], [4.773, 1.566, 15.759], [4.822, 4.798, 15.795], [4.823, 8.108, 15.865], [4.796, 11.151, 15.818], [8.015, 1.652, 15.83], [8.002, 4.718, 15.865], [7.987, 8.033, 15.794], [8.05, 11.258, 15.758], [10.117, 2.632, 18.446], [15.701, 2.943, 18.381], [13.232, 6.312, 18.404], [12.278, 10.233, 18.454], [9.192, 6.55, 18.4], [16.34, 9.964, 18.391], [8.134, 0.566, 22.266], [13.008, 0.633, 22.185], [11.376, 4.874, 22.48], [9.772, 9.155, 22.413], [16.242, 4.934, 22.401], [14.527, 9.11, 22.518], [9.826, 2.69, 26.112], [14.634, 2.69, 26.112], [13.031, 6.964, 26.112], [11.428, 11.238, 26.112], [8.223, 6.964, 26.112], [16.237, 11.238, 26.112], [8.223, 0.553, 29.861], [13.031, 0.553, 29.861], [11.428, 4.827, 29.861], [9.826, 9.101, 29.861], [16.237, 4.827, 29.861], [14.634, 9.101, 29.861]]}, "work_of_adhesion_is_capped": "The calculated work to part is larger than the metal's own work of cohesion, so the work of adhesion is the latter. The work to part is the interface's, and a margin of under about 0.1 J/m² doesn't settle which would break first.", "notes_on_the_results": {"warnings": ["The first layer's atoms have moved sideways against one another by 0.7 Å in rms, so that layer has turned or rearranged under the rest of the film, and the results are for that structure. In PET-MAD this placing takes 0.67 J/m² to part, against a median of 0.67 for all 16."]}, "run_times": ["search of a film's placings with PET-MAD (132 atoms): 88 s on 16 vCPUs (AMD EPYC).", "r²SCAN+rVV10 relaxation of a slab, 5 runs (24 to 132 atoms): 22 to 291 s each on 16 vCPUs (AMD EPYC, Intel Xeon)."]}